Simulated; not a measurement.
{"capacitor": "A film of wurtzite Al₀.₆₇Sc₀.₃₃N (0001), 8 cation planes thick, at the polar bulk's lattice, between Pt(111) electrodes, with Ga in place of all the outermost cations at the top face", "model": "It's a periodic stack at 0 K, which starts as one domain with abrupt, coherent interfaces, though the search may move their outermost anions. One slab of the electrode joins the film's top to the next image's bottom, which shorts the capacitor. The cell's area is 27.6 Å², each plane has 3 of the film's cations, and the electrodes are strained onto it. The alloy is one ordered arrangement, with the same composition in every layer, and its rarer cations in zigzag chains of neighbours across the film, so its gap can differ from a random alloy's. Unless a change is named, the film starts stoichiometric, in whole bilayers. Polarisation is counted from the flat, layered form's, so it points to the metal-polar face.", "method": "Plane-wave PAW DFT in VASP 6.6.1 at 520 eV, with 6 irreducible k-points, Gaussian smearing of 0.15 eV and no spin. For each face the learned potential PET-MAD proposed structures, from a basin-hopping search of the registry and the outermost atoms' places, at one orientation of the electrode. Where it found several low ones, they were ranked by three DFT steps each, in a film of 6 cation planes whose middle was held as in the bulk. The whole stack's atoms and its third cell vector were then relaxed in r²SCAN+rVV10, with PET-MAD proposing the steps. Every other method is a single point on that structure. A barrier is the distance from the Fermi level to the film's band edge, extrapolated to its outermost cations along the straight line of the electrostatic potential at its middle's atoms, whose slope is the field. In a polar (001) fluorite that line is fitted with a tail from each face, which falls to 31% a plane, so its field is the one that the middle would have without the faces' distortions. r²SCAN+rVV10's edges are those of a crystal that repeats the film's middle, on a Γ-centred mesh and without spin–orbit coupling. Each other method's edges are those, moved by its difference from r²SCAN+rVV10 in the bulk. r²SCAN+rVV10, PBEsol, LDA and RPBE, whose gaps are too small, are each self-consistent in the whole stack. The values with HSE06's edges keep r²SCAN+rVV10's potential and Fermi level in the stack. The polarisation is the Berry phase of the crystal that repeats the middle, and the displacement field adds the electrons' response to the film's field, by PBEsol's optical permittivity. A layer's offset is null where it lacks a fifth or more of the bulk's anions. A contact is a pair within 1.2 times the sum of its covalent radii, and isn't a bond where anions lie between two metals.", "known_errors": "These ideal interfaces miss our marks against measured ones, which are rough, oxidised and full of defects. Our 52 barriers with HSE06's edges are a mean of 0.6 eV (28%) off, counting three that we couldn't calculate as wholly wrong, and their changes between electrodes 0.47 eV (94%), with 71% of signs right. In GaN the Fermi level always came out too near the valence band, by up to 1.2 eV. In our own tests, HSE06 in the whole stack differed from its edges alone by a mean of 0.15 eV, and by up to 0.7 (25%). An electrode twice as thick moved two stacks' barriers by up to 0.07 eV (3%), and Quantum ESPRESSO matched VASP's PBEsol barriers to a mean of 0.01 eV (under 1%). The barriers' changes on switching also miss our mark. Eight are a mean of 0.7 eV (130%) from measured ones, which is worse than guessing no change. SrRuO₃'s screening length on BaTiO₃ is 2.1 and 3.4 times two measured ones. An electrode twice as thick moved two stacks' changes by 0.05 eV (14 and 10%). The four built-in voltages that we checked against measurements were a mean of 1.3 V (about 190%) off, and two had the wrong sign. These energies have no measured values to be checked against. Faces of nearly the same energy can have very different barriers, and the search can miss a lower one. Between HfO₂, Hf₀.₅Zr₀.₅O₂ and ZrO₂ on one electrode, beyond the usual shift between those films, 30% of the barriers differed by over 0.25 eV (14% of their mean), and the worst by 2.5 eV, which can reverse the change on switching. So such a difference may come from the face that was found, and not from the film or electrode.", "the_film's_bulk": {"lattice": "stress-free", "atoms_in_its_cell": 12, "that_cell's_r²SCAN+rVV10_edges_A": [5.636, 5.657, 4.96], "angles_deg": [90.0, 90.0, 119.9], "gaps_eV": {"r²SCAN+rVV10": 3.28, "PBEsol": 2.8, "LDA": 2.75, "RPBE": 2.94, "TASK": 3.93, "HSE06": 4.2}, "the_polar_phase's_r²SCAN+rVV10_polarisation_across_the_film_uC_per_cm2": 106.3, "its_PBEsol_optical_permittivity": 5.7}, "the_electrodes": {"crystal": "fcc Pt", "face": "Pt(111)", "r²SCAN+rVV10_bulk_a_b_c_A": [3.935, 3.935, 3.935], "principal_strains_to_fit_the_film_percent": [1.8, 1.3], "atomic_planes": 5, "atoms_in_its_first_plane": {"Pt": 4}}, "on_switching": {"about": "Each polarity has its own lowest interfaces, so these include any change in their bonding or registry, which a real electrode may not follow. The effective screening length is ε₀ times the barrier's change over the displacement field's, and is negative where that bonding outweighs the imperfect screening.", "the_bottom_electrode": {"electron_barrier_with_the_polarisation_pointing_away_less_towards_it_eV": {"the_methods_agree_in_sign": "yes"}}, "the_top_electrode": {"electron_barrier_with_the_polarisation_pointing_away_less_towards_it_eV": {"the_methods_agree_in_sign": "yes"}}, "built-in_voltage_as_the_top's_electron_barrier_less_the_bottom's_interpolated_to_no_displacement_field_V": {"the_methods_agree_in_sign": "too close to tell"}, "mean_of_the_two_electron_barriers_upwards_less_downwards_eV": {"r²SCAN+rVV10": 0.12, "PBEsol": 0.09, "LDA": 0.09, "RPBE": 0.1, "the_methods_agree_in_sign": "yes"}, "energy_polarised_upwards_less_downwards_J_per_m2": {"r²SCAN+rVV10": -0.62, "PBEsol": -0.54, "LDA": -0.54, "RPBE": -0.59, "the_methods_agree_in_sign": "yes", "PBEsol_on_a_finer_k-mesh": -0.53, "r²SCAN+rVV10_with_spin": -0.61}, "r²SCAN+rVV10_voltage_on_the_top_electrode_that_would_make_both_equally_stable_to_first_order_V": 0.28}, "what_the_change_does": {"about": "These are against the same capacitor with no change. The changed face was searched afresh, so they include any change in its reconstruction or registry, which can outweigh a small change's own effect.", "without_the_change": "It stays polar, with 102% of the bulk's polarisation across its middle.", "polarised_upwards": {"outcome": "It stays polar, with 101% of the bulk's polarisation across its middle.", "shift_of_the_top's_electron_barrier_eV": {"the_methods_agree_in_sign": "too close to tell"}}, "polarised_downwards": {"outcome": "It stays polar, with 103% of the bulk's polarisation across its middle.", "shift_of_the_top's_electron_barrier_eV": {"r²SCAN+rVV10": -0.24, "PBEsol": -0.22, "LDA": -0.22, "RPBE": -0.23, "the_methods_agree_in_sign": "yes"}}}, "polarised_upwards": {"outcome": "It stays polar, with 101% of the bulk's polarisation across its middle.", "between_the_outermost_cation_planes_A": 17.54, "barriers_at_the_bottom_and_top_eV": {"HSE06's edges on r²SCAN+rVV10's line-up": {"for_electrons": [2.13, 2.63], "for_holes": [2.08, 1.58]}, "r²SCAN+rVV10": {"for_electrons": [1.79, 2.29], "for_holes": [1.5, 1.0]}, "PBEsol": {"for_electrons": [1.47, 1.92], "for_holes": [1.33, 0.88]}, "LDA": {"for_electrons": [1.44, 1.87], "for_holes": [1.31, 0.88]}, "RPBE": {"for_electrons": [1.58, 2.02], "for_holes": [1.37, 0.93]}, "PBEsol_on_a_finer_k-mesh": {"for_electrons": [1.46, 1.91], "for_holes": [1.34, 0.89]}, "r²SCAN+rVV10_with_spin": {"for_electrons": [1.79, 2.29], "for_holes": [1.5, 1.0]}}, "r²SCAN+rVV10_in_the_middle": {"upward_polarisation_of_its_structure_at_no_field_uC_per_cm2": 107.6, "upward_displacement_field_uC_per_cm2": 109.0, "strain_across_the_film_percent": 0.1}, "r²SCAN+rVV10_cation_planes_from_the_bottom": {"height_A": [0.0, 2.51, 5.0, 7.49, 9.97, 12.44, 14.93, 17.54], "cations'_offset_above_their_layer's_anions_A": [0.44, 0.52, 0.52, 0.52, 0.51, 0.5, 0.52, 0.61], "that_offset_in_the_bulk_A": [0.5, 0.5, 0.5, 0.5, 0.5, 0.5, 0.5, 0.5], "states_at_the_Fermi_level_per_eV_and_cation": [0.021, 0.0026, 0.00034, 9.7e-05, 0.00042, 0.00069, 0.011, 0.025], "cations'_mean_Bader_charge_e": [2.24, 2.24, 2.24, 2.24, 2.24, 2.24, 2.24, 1.46]}, "r²SCAN+rVV10_interfaces": {"bottom": {"outermost_cations_to_the_electrode's_first_plane_A": 2.58, "that_plane's_buckling_A": 0.39, "outermost_non-metals'_heights_beyond_those_cations_A": {"N": [0.33, 0.5, 0.51]}, "contacts_from_the_film_to_the_electrode": [{"pair": "N–Pt", "per_nm2": 10.9, "shortest_and_mean_A": [2.09, 2.12]}, {"pair": "Sc–Pt", "per_nm2": 14.5, "shortest_and_mean_A": [2.67, 3.32]}, {"pair": "Al–Pt", "per_nm2": 21.7, "shortest_and_mean_A": [3.02, 3.05]}], "Bader_charge_of_the_electrode's_nearer_half_e_per_nm2": 0.65, "outermost_non-metals'_mean_Bader_charges_e": {"N": -1.83}, "search": "PET-MAD relaxed 192 structures, and DFT tried 4. In J/m² over the chosen one they had 0.00, 0.01, 0.24, 0.23 in r²SCAN+rVV10, roughly, and 0.00, 0.07, 0.19, 0.21 on PET-MAD."}, "top": {"outermost_cations_to_the_electrode's_first_plane_A": 2.35, "that_plane's_buckling_A": 0.04, "outermost_non-metals'_heights_beyond_those_cations_A": {"N": [-0.68, -0.68, -0.47]}, "contacts_from_the_film_to_the_electrode": [{"pair": "Ga–Pt", "per_nm2": 21.7, "shortest_and_mean_A": [2.5, 2.77]}], "Bader_charge_of_the_electrode's_nearer_half_e_per_nm2": -2.99, "outermost_non-metals'_mean_Bader_charges_e": {"N": -1.68}, "search": "PET-MAD relaxed 192 structures, and DFT tried 2. In J/m² over the chosen one they had 0.00, 0.02 in r²SCAN+rVV10, roughly, and 0.00, 0.03 on PET-MAD."}}, "r²SCAN+rVV10_structure": {"formula": "N24Sc7Al14Ga3Pt20", "cell_A": [[5.636, 0.0, 0.0], [-2.818, 4.905, 0.0], [1.535, -0.722, 31.478]], "atoms_x_y_z_A": "Pt 2.91 3.34 -4.87; Pt 4.21 0.91 -4.86; Pt 1.47 0.99 -4.85; Pt 0.04 3.40 -4.80; Pt 0.03 0.10 -2.83; Pt -1.28 2.43 -2.52; Pt 1.54 2.69 -2.51; Pt 2.69 0.08 -2.44; N -0.99 1.95 -0.51; N 1.83 3.16 -0.50; N 2.19 0.10 -0.33; Sc 0.03 0.10 -0.16; Al 0.08 3.34 0.08; Al 2.90 1.77 0.08; N 0.16 3.22 1.96; N 2.98 1.88 1.96; N 5.57 0.10 2.06; Sc 2.00 0.10 2.46; Al -0.87 1.76 2.54; Al 1.95 3.34 2.54; N -0.94 1.87 4.42; N 1.87 3.23 4.42; N 2.09 0.10 4.61; Sc 0.01 0.10 4.97; Al 0.09 3.32 5.02; Al 2.91 1.78 5.02; N 0.17 3.22 6.90; N 2.98 1.87 6.90; N 5.57 0.09 7.12; Sc 2.03 0.09 7.44; Al -0.88 1.78 7.51; Al 1.94 3.31 7.51; N -0.96 1.88 9.39; N 1.86 3.21 9.39; N 2.10 0.09 9.62; Sc -0.01 0.09 9.90; Al 0.09 3.30 10.01; Al 2.91 1.79 10.01; N 0.17 3.20 11.88; N 2.99 1.90 11.88; N 5.54 0.10 12.06; Sc 2.01 0.09 12.32; Al -0.88 1.77 12.51; Al 1.94 3.32 12.51; N -0.94 1.87 14.40; N 1.88 3.23 14.40; N 2.11 0.10 14.42; Sc 0.07 0.10 14.89; Al 0.07 3.37 14.95; Al 2.89 1.73 14.95; N 2.90 1.74 16.85; N 0.07 3.37 16.86; N 0.07 0.10 17.07; Ga 2.01 0.10 17.53; Ga 1.93 3.32 17.53; Ga -0.90 1.78 17.55; Pt 0.11 0.19 19.86; Pt -1.29 2.62 19.90; Pt 2.90 0.18 19.90; Pt 1.54 2.67 19.91; Pt 0.13 1.82 22.17; Pt -1.30 4.28 22.17; Pt 1.54 4.29 22.18; Pt 2.94 1.83 22.19; Pt 0.15 3.48 24.38; Pt 2.97 3.47 24.41; Pt 4.37 1.01 24.41; Pt 1.55 1.04 24.43"}}, "polarised_downwards": {"outcome": "It stays polar, with 103% of the bulk's polarisation across its middle.", "between_the_outermost_cation_planes_A": 17.48, "barriers_at_the_bottom_and_top_eV": {"HSE06's edges on r²SCAN+rVV10's line-up": {"for_electrons": [2.55, 1.97], "for_holes": [1.71, 2.3]}, "r²SCAN+rVV10": {"for_electrons": [2.22, 1.63], "for_holes": [1.13, 1.72]}, "PBEsol": {"for_electrons": [1.88, 1.33], "for_holes": [0.98, 1.53]}, "LDA": {"for_electrons": [1.82, 1.3], "for_holes": [0.99, 1.52]}, "RPBE": {"for_electrons": [1.98, 1.43], "for_holes": [1.03, 1.58]}, "PBEsol_on_a_finer_k-mesh": {"for_electrons": [1.86, 1.32], "for_holes": [1.0, 1.55]}, "r²SCAN+rVV10_with_spin": {"for_electrons": [2.21, 1.63], "for_holes": [1.14, 1.72]}}, "upward_field_in_the_film_MV_per_cm": {"r²SCAN+rVV10": -3.4, "PBEsol": -3.1, "LDA": -3.0, "RPBE": -3.2}, "r²SCAN+rVV10_in_the_middle": {"upward_polarisation_of_its_structure_at_no_field_uC_per_cm2": -109.6, "upward_displacement_field_uC_per_cm2": -111.3, "strain_across_the_film_percent": 0.4}, "r²SCAN+rVV10_cation_planes_from_the_bottom": {"height_A": [0.0, 2.54, 5.03, 7.52, 10.01, 12.5, 14.99, 17.48], "cations'_offset_above_their_layer's_anions_A": [-0.57, -0.52, -0.52, -0.52, -0.52, -0.52, -0.5, -0.5], "that_offset_in_the_bulk_A": [-0.5, -0.5, -0.5, -0.5, -0.5, -0.5, -0.5, -0.5], "states_at_the_Fermi_level_per_eV_and_cation": [0.017, 0.0091, 0.00075, 0.0003, 0.00011, 0.00064, 0.0029, 0.031], "cations'_mean_Bader_charge_e": [2.2, 2.24, 2.24, 2.24, 2.24, 2.24, 2.24, 1.6]}, "r²SCAN+rVV10_interfaces": {"bottom": {"outermost_cations_to_the_electrode's_first_plane_A": 2.42, "that_plane's_buckling_A": 0.07, "outermost_non-metals'_heights_beyond_those_cations_A": {"N": [-0.62, -0.62, -0.47]}, "contacts_from_the_film_to_the_electrode": [{"pair": "Al–Pt", "per_nm2": 7.2, "shortest_and_mean_A": [2.52, 2.53]}, {"pair": "Sc–Pt", "per_nm2": 14.5, "shortest_and_mean_A": [2.71, 3.12]}], "Bader_charge_of_the_electrode's_nearer_half_e_per_nm2": -5.39, "outermost_non-metals'_mean_Bader_charges_e": {"N": -2.19}, "search": "PET-MAD relaxed 192 structures, and DFT tried 4. In J/m² over the chosen one they had 0.00, 0.02, 0.01, 0.26 in r²SCAN+rVV10, roughly, and 0.00, 0.01, 0.03, 0.30 on PET-MAD."}, "top": {"outermost_cations_to_the_electrode's_first_plane_A": 2.6, "that_plane's_buckling_A": 0.34, "outermost_non-metals'_heights_beyond_those_cations_A": {"N": [0.4, 0.54, 0.54]}, "contacts_from_the_film_to_the_electrode": [{"pair": "N–Pt", "per_nm2": 10.9, "shortest_and_mean_A": [2.1, 2.14]}, {"pair": "Ga–Pt", "per_nm2": 14.5, "shortest_and_mean_A": [2.66, 2.96]}], "Bader_charge_of_the_electrode's_nearer_half_e_per_nm2": 1.16, "outermost_non-metals'_mean_Bader_charges_e": {"N": -1.38}, "search": "PET-MAD relaxed 192 structures, and DFT tried 4. In J/m² over the chosen one they had 0.00, 0.00, 0.11, 0.18 in r²SCAN+rVV10, roughly, and -0.01, 0.00, 0.10, 0.19 on PET-MAD."}}, "r²SCAN+rVV10_structure": {"formula": "N24Ga3Al14Sc7Pt20", "cell_A": [[5.636, 0.0, 0.0], [-2.818, 4.905, 0.0], [-2.523, 0.034, 31.511]], "atoms_x_y_z_A": "Pt 1.14 4.16 -6.96; Pt -1.68 4.18 -6.95; Pt -0.27 1.71 -6.95; Pt 2.57 1.71 -6.92; Pt 1.14 0.90 -4.73; Pt -0.25 3.35 -4.72; Pt 3.98 0.90 -4.70; Pt 2.57 3.35 -4.70; Pt 2.56 0.07 -2.46; Pt 5.39 0.06 -2.42; Pt 1.16 2.50 -2.41; Pt 3.99 2.53 -2.39; Sc 3.75 0.14 -0.02; Al -1.82 3.37 0.00; Al 1.00 1.80 0.02; N 0.20 0.13 0.47; N 2.78 1.91 0.62; N -0.03 3.27 0.62; Al 2.86 1.81 2.51; Al 0.04 3.37 2.51; Sc 0.10 0.14 2.61; N 3.65 0.14 2.96; N 1.07 1.92 3.11; N -1.74 3.26 3.12; Al -1.82 3.36 4.99; Al 1.00 1.82 4.99; Sc 3.74 0.14 5.10; N 0.20 0.14 5.42; N 2.78 1.93 5.61; N -0.04 3.26 5.62; Al 2.85 1.82 7.49; Al 0.04 3.36 7.49; Sc 0.12 0.14 7.57; N 3.66 0.14 7.91; N -1.74 3.26 8.11; N 1.08 1.92 8.11; Al -1.82 3.37 9.98; Al 1.00 1.82 9.98; Sc 3.74 0.15 10.06; N 0.19 0.14 10.41; N -0.04 3.27 10.58; N 2.78 1.92 10.60; Al 0.03 3.36 12.46; Al 2.85 1.82 12.49; Sc 0.11 0.14 12.56; N 3.66 0.13 12.90; N -1.73 3.26 13.08; N 1.06 1.93 13.08; Al -1.80 3.35 14.96; Al 0.98 1.82 14.96; Sc 3.73 0.11 15.04; N 0.19 0.13 15.34; N 2.77 1.90 15.49; N -0.05 3.25 15.64; Ga 0.07 0.12 17.36; Ga 2.84 1.78 17.44; Ga 0.02 3.35 17.66; N 3.84 0.19 17.88; N -1.94 3.40 18.02; N 1.01 1.66 18.03; Pt 4.18 0.76 19.98; Pt 3.04 3.41 20.02; Pt 1.35 1.08 20.04; Pt 0.05 3.38 20.32; Pt 0.02 0.12 22.31; Pt 2.79 0.16 22.35; Pt -1.38 2.49 22.36; Pt 1.49 2.59 22.38"}}, "run_times": ["r²SCAN+rVV10 relaxation of the film's bulk crystal in VASP (12 atoms): 1,844 s on 32 vCPUs (AMD EPYC).", "r²SCAN+rVV10, PBEsol, LDA, RPBE, TASK band edges of the film's bulk crystal in VASP (12 atoms): 82 s on 32 vCPUs (Intel Xeon).", "HSE06 band edges of the film's bulk crystal in VASP (12 atoms): 927 s on 32 vCPUs (AMD EPYC).", "r²SCAN+rVV10 Berry phases and PBEsol optical permittivity of the film's bulk crystal in VASP (12 atoms): 672 s on 32 vCPUs (AMD EPYC).", "r²SCAN+rVV10 relaxation of an electrode's bulk crystal in VASP (4 atoms): 309 s on 16 vCPUs (AMD EPYC).", "search for an interface's structure with the learned potential PET-MAD, 4 runs (44 atoms): 198 to 266 s each on 32 vCPUs (AMD EPYC, Intel Xeon).", "first relaxation of a capacitor with the learned potential PET-MAD, 16 runs (56 to 68 atoms): 10 to 168 s each on 8 vCPUs (AMD EPYC, Intel Xeon).", "r²SCAN+rVV10 relaxation of a capacitor in VASP, with steps from PET-MAD, 16 runs (56 to 68 atoms): 666 to 2,395 s each on 32 vCPUs (AMD EPYC, Intel Xeon).", "r²SCAN+rVV10 single point of a capacitor in VASP, with Bader charges by critic2, 3 runs (68 atoms): 467 to 593 s each on 32 vCPUs (AMD EPYC, Intel Xeon).", "PBEsol, LDA, RPBE single points of a capacitor in VASP, 3 runs (68 atoms): 465 to 1,063 s each on 32 vCPUs (AMD EPYC).", "PBEsol single point of a capacitor in VASP, 3 runs (68 atoms): 288 to 540 s each on 32 vCPUs (AMD EPYC).", "r²SCAN+rVV10 single point of a capacitor with spin in VASP, 3 runs (68 atoms): 999 to 1,292 s each on 32 vCPUs (AMD EPYC, Intel Xeon).", "single points of a capacitor in VASP, with no result, 2 runs: 792 to 1,158 s each on 32 vCPUs (AMD EPYC).", "r²SCAN+rVV10 band edges and Berry phase of a crystal that repeats the film's middle in VASP, 3 runs (12 atoms): 87 to 129 s each on 32 vCPUs (AMD EPYC, Intel Xeon).", "TASK single point of a capacitor in VASP (68 atoms): 407 s on 32 vCPUs (AMD EPYC)."]}